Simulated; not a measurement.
{"formula": "Li6CuB4O10", "space_group": "P-1", "property": "Raman spectrum", "method": {"name": "harmonic modes at Γ, from force constants by displacements in r²SCAN, and Raman tensors by perturbation theory in PBEsol, with Placzek's formula for a powder's areas at 532 nm and 300 K, off resonance", "program": "The DFT code, with our own scripts for the modes, their symmetries and their areas", "known_error": "In our tests on 11 magnets with a gap, ten of them with a U, half of 62 measured Raman lines were met within 1.2%, and nine in ten within 3.8%."}, "notes": ["Strongest means of largest area. Widths aren't calculated, and a narrow line may stand taller.", "At third order the DFT code takes a magnet only in a GGA without a U, whose gap is usually far too narrow, and the response may then be several times too large. So the lines' areas, the permittivity and any longitudinal frequency are unsettled, and nothing that rests on them counts as a value.", "Only a few kinds of bond are examined in naming a mode's motion, so it may also stretch others.", "Scattering by magnons is left out.", "The remaining notes are on the crystal's structure and ground state.", "r²SCAN can choose the wrong magnetic order, or give one to a crystal that really has none."], "caution": "Some of these results are doubtful; see the notes after them.", "values": {"lines_allowed_by_symmetry": 30, "strongest_line_cm-1": null, "strongest_line_percent_of_area": null, "strongest_line_efficiency_1e-9_per_cm_per_sr": null, "total_efficiency_1e-9_per_cm_per_sr": null, "lines": [{"frequency_cm-1": 98, "symmetry": "Ag", "area_percent_of_strongest": null, "kinetic_energy_and_motion": "O 92%"}, {"frequency_cm-1": 108, "symmetry": "Ag", "area_percent_of_strongest": null, "kinetic_energy_and_motion": "O 69%, Li 21%"}, {"frequency_cm-1": 126, "symmetry": "Ag", "area_percent_of_strongest": null, "kinetic_energy_and_motion": "O 77%"}, {"frequency_cm-1": 176, "symmetry": "Ag", "area_percent_of_strongest": null, "kinetic_energy_and_motion": "O 81%"}, {"frequency_cm-1": 178, "symmetry": "Ag", "area_percent_of_strongest": null, "kinetic_energy_and_motion": "O 61%, Li 24%, B 15%"}, {"frequency_cm-1": 220, "symmetry": "Ag", "area_percent_of_strongest": null, "kinetic_energy_and_motion": "O 72%"}, {"frequency_cm-1": 238, "symmetry": "Ag", "area_percent_of_strongest": null, "kinetic_energy_and_motion": "O 87%; turns B₂O₅ groups"}, {"frequency_cm-1": 272, "symmetry": "Ag", "area_percent_of_strongest": null, "kinetic_energy_and_motion": "O 69%, Li 16%"}, {"frequency_cm-1": 286, "symmetry": "Ag", "area_percent_of_strongest": null, "kinetic_energy_and_motion": "Li 69%, O 27%"}, {"frequency_cm-1": 329, "symmetry": "Ag", "area_percent_of_strongest": null, "kinetic_energy_and_motion": "Li 56%, O 39%"}, {"frequency_cm-1": 341, "symmetry": "Ag", "area_percent_of_strongest": null, "kinetic_energy_and_motion": "Li 55%, O 41%"}, {"frequency_cm-1": 377, "symmetry": "Ag", "area_percent_of_strongest": null, "kinetic_energy_and_motion": "Li 66%, O 32%"}, {"frequency_cm-1": 409, "symmetry": "Ag", "area_percent_of_strongest": null, "kinetic_energy_and_motion": "Li 79%, O 19%"}, {"frequency_cm-1": 420, "symmetry": "Ag", "area_percent_of_strongest": null, "kinetic_energy_and_motion": "Li 80%, O 18%"}, {"frequency_cm-1": 454, "symmetry": "Ag", "area_percent_of_strongest": null, "kinetic_energy_and_motion": "Li 57%, O 37%"}, {"frequency_cm-1": 493, "symmetry": "Ag", "area_percent_of_strongest": null, "kinetic_energy_and_motion": "Li 74%, O 23%"}, {"frequency_cm-1": 495, "symmetry": "Ag", "area_percent_of_strongest": null, "kinetic_energy_and_motion": "O 52%, Li 40%"}, {"frequency_cm-1": 512, "symmetry": "Ag", "area_percent_of_strongest": null, "kinetic_energy_and_motion": "Li 72%, O 23%"}, {"frequency_cm-1": 529, "symmetry": "Ag", "area_percent_of_strongest": null, "kinetic_energy_and_motion": "Li 48%, O 48%"}, {"frequency_cm-1": 588, "symmetry": "Ag", "area_percent_of_strongest": null, "kinetic_energy_and_motion": "Li 69%, O 28%"}, {"frequency_cm-1": 661, "symmetry": "Ag", "area_percent_of_strongest": null, "kinetic_energy_and_motion": "O 71%, B 21%; bends B₂O₅ groups"}, {"frequency_cm-1": 684, "symmetry": "Ag", "area_percent_of_strongest": null, "kinetic_energy_and_motion": "O 51%, B 44%; bends B₂O₅ groups"}, {"frequency_cm-1": 691, "symmetry": "Ag", "area_percent_of_strongest": null, "kinetic_energy_and_motion": "B 63%, O 36%; bends B₂O₅ groups"}, {"frequency_cm-1": 718, "symmetry": "Ag", "area_percent_of_strongest": null, "kinetic_energy_and_motion": "B 51%, O 44%; bends B₂O₅ groups"}, {"frequency_cm-1": 853, "symmetry": "Ag", "area_percent_of_strongest": null, "kinetic_energy_and_motion": "O 86%; stretches B–O symmetrically"}, {"frequency_cm-1": 1014, "symmetry": "Ag", "area_percent_of_strongest": null, "kinetic_energy_and_motion": "O 96%; stretches B–O"}, {"frequency_cm-1": 1161, "symmetry": "Ag", "area_percent_of_strongest": null, "kinetic_energy_and_motion": "B 59%, O 40%; stretches B–O"}, {"frequency_cm-1": 1320, "symmetry": "Ag", "area_percent_of_strongest": null, "kinetic_energy_and_motion": "B 70%, O 29%; stretches B–O symmetrically"}, {"frequency_cm-1": 1379, "symmetry": "Ag", "area_percent_of_strongest": null, "kinetic_energy_and_motion": "B 74%, O 25%; stretches B–O antisymmetrically"}, {"frequency_cm-1": 1518, "symmetry": "Ag", "area_percent_of_strongest": null, "kinetic_energy_and_motion": "B 72%, O 28%; stretches B–O antisymmetrically"}], "optical_modes_by_where_symmetry_allows_them": {"Raman": "30Ag", "infrared": "30Au"}, "mean_electronic_permittivity_in_PBEsol": null}, "structure": {"cell": {"a": 3.285, "b": 6.686, "c": 9.246, "alpha": 78.58, "beta": 90.11, "gamma": 86.31}, "sites": [["Li", "2i", 0.0285, 0.4798, 0.3555], ["Li", "2i", 0.4316, 0.7903, 0.531], ["Li", "2i", 0.4805, 0.6531, 0.1245], ["Cu", "1a", 0, 0, 0], ["B", "2i", 0.1275, 0.1483, 0.6852], ["B", "2i", 0.3769, 0.7771, 0.7886], ["O", "2i", 0.031, 0.2014, 0.816], ["O", "2i", 0.0561, 0.2806, 0.5546], ["O", "2i", 0.328, 0.959, 0.6761], ["O", "2i", 0.3225, 0.7851, 0.9311], ["O", "2i", 0.4707, 0.6066, 0.7326]], "relaxed_in": "r²SCAN", "starting_structure": "a calculated one from the Materials Project"}, "ground_state": {"method": "r²SCAN", "program": "dft", "energy_above_hull_meV_per_atom": 11, "magnetic_order": "ferromagnetic", "kind_of_order_is_decided_in_this_method": false}, "notes_on_the_results": {"notes": ["By the unsettled areas, the line of largest area, at 1518 cm⁻¹ and of symmetry Ag, has an efficiency of 86.8 × 10⁻⁹ per cm and steradian, and 17% of the area of all the lines. Together, they have 512 × 10⁻⁹ per cm and steradian.", "The line at 495 cm⁻¹ is 70% as strong as the strongest, so the calculation's error could make them change places.", "In the vibration at 1518 cm⁻¹, with the largest move of an atom taken as 0.1 Å, the first-order changes of length include −0.10 to +0.14 Å for B–O (1.34 to 1.44 Å long, and changing most at 1.34), −0.03 to +0.02 Å for Li–O (1.89 to 2.06 Å long, and changing most at 1.89) and −0.03 to −0.02 Å for Cu–O (1.94 to 1.96 Å long).", "For the three strongest lines by the unsettled areas, the sites with at least 15% of the kinetic energy are: B2 (45%) and B1 (27%) in the Ag line at 1518 cm⁻¹; Li2 (29%), O1 (21%) and O5 (18%) in the Ag line at 495 cm⁻¹; Li3 (26%), Li1 (23%) and O5 (16%) in the Ag line at 341 cm⁻¹. An element's sites are numbered in the structure's order.", "With a least direct gap of only 1.60 eV in PBEsol, the Raman strengths are rough, and in our test a gap of 1.2 eV gave ZnO the wrong strongest line. They grow fast as a gap narrows, so any error in the gap shows in them, and a laser of 2.33 eV that is near the real gap, or above it, gives other strengths, by resonance.", "A separate calculation of its harmonic spectrum, by frozen waves, found no imaginary mode at its own wavevectors.", "The remaining notes are on the crystal's structure and ground state.", "The magnetic order is undecided, since the lowest states are too close to rank with confidence.", "Without a U, the gap in r²SCAN of a compound with moments on an open d shell can be several times too narrow."]}, "run_times": {"this_property": ["r²SCAN finite-difference Γ-point phonons with their ground state (21 atoms, 96 k-points, spin-polarised): 7.4 min on 16 vCPUs (AMD EPYC).", "PBEsol single point (21 atoms, 48 k-points, spin-polarised): 24 s on 4 vCPUs (Intel Xeon).", "PBEsol single point (21 atoms, 200 k-points, spin-polarised): 20 s on 16 vCPUs (Intel Xeon).", "PBEsol DFPT Raman tensors and χ⁽²⁾ with their ground state (21 atoms, 84 k-points, 128-point k-mesh for the field's response in a reduced basis, spin-polarised): 23 min on 16 vCPUs (Intel Xeon).", "PBEsol single point with band energies, 2 runs (21 atoms, 200 k-points, spin-polarised): 42 s (bands at 82 k-points) and 46 s (bands at 331 k-points) on 16 vCPUs (Intel Xeon).", "Together these used 8.7 vCPU-hours."]}}